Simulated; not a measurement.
{"formula": "Mg3Cu5", "space_group": "Cmmm", "property": "Bader charges", "method": {"name": "r²SCAN, with Bader's analysis of the density", "program": "our DFT code", "known_error": "In our tests on over 100 crystals, our DFT code's and VASP's mean charges of an element differed by 0.01 e in the median, and by about 0.3 e at most, in perchlorates, where our DFT code's match a calculation with all the electrons."}, "notes": ["Sites are numbered by element in the order of the structure's list, and are given only where an element's atoms differ by 0.05 e or more.", "A Bader charge is not an oxidation state: in a salt it's usually smaller, and in an alloy it also counts how the atoms share the space.", "Our own script averages the atoms' charges, and gives any maximum of the density on a bond between two like atoms of a non-metal or metalloid to those atoms.", "Electrons between the atoms, as in an electride, count as an atom's unless the density has a maximum there."], "structure": {"cell": {"a": 6.908, "b": 8.045, "c": 4.037}, "sites": [["Mg", "2a", 0, 0, 0], ["Mg", "4j", 0, 0.2665, 0.5], ["Cu", "2b", 0.5, 0, 0], ["Cu", "4e", 0.25, 0.25, 0], ["Cu", "4h", 0.246, 0, 0.5]], "relaxed_in": "r²SCAN", "starting_structure": "a calculated one from the Alexandria database"}, "values": {"mean_charges_e": {"Mg": 1.56, "Cu": -0.93}, "charges_of_unlike_sites_e": {"Cu1": -0.44, "Cu2": -1.04, "Cu3": -1.07}, "mean_basin_volumes_Å3": {"Mg": 5.6, "Cu": 19.1}}, "ground_state": {"method": "r²SCAN", "program": "our DFT code", "energy_above_hull_meV_per_atom": 116, "magnetic_order": "none"}, "run_times": {"this_property": ["Our DFT code, r²SCAN single point with Bader charges (8 atoms, 792 k-points): 33 s on 4 vCPUs (Intel Xeon)."]}}